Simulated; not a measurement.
{"series": "A metal's adatom takes a ligand from the terrace and desorbs (the metal and its face: Ta on Ta(110); the element that it takes: F; the atoms of that element that it already has: 0; the atoms of that element on the cell's terrace: 1)", "what_changes": "its other ligands, which are O atoms", "about": "These values are gathered from the members' own records, and the series may have further members that aren't given here. A pair of members is compared in the methods that have both. The methods disagree on it if two put it in opposite orders, each by more than any stated margin, and it's otherwise too close to tell if one is within that margin. Signs are counted likewise. A percentage is null where the mean size is within the margin. Agreement between methods doesn't show that they're right.", "quantities": [{"quantity": "the barrier to the ligand's uptake, from the lowest earlier minimum, in eV", "methods_and_checks": ["Plane-wave PAW DFT on slabs in the DFT code, with no zero-point terms. A learned potential proposed the structures, r²SCAN+rVV10 converged them, and any other method is a single point on those. This sort of step hasn't been checked against measurements. In a related check of 14 measured bonds of H, O, Cl and I atoms to metals, r²SCAN+rVV10 overbound by a mean 12% (28% in the four with a halogen), where RPBE erred by 5%. RPBE has no dispersion term, so can put a state that dispersion binds, as it does a large adsorbed molecule, far too high. The methods' agreement is therefore also counted without it. Each member's path starts from just one arrangement. So a difference of several tenths of an eV, or as much as a barrier itself, may only reflect the side from which the ligand comes, or a missed path."], "members": [{"member": "0", "note": "Its own record lists a doubt. The barrier counts from before a move of 2.8 Å to the path's start, whose own saddle wasn't located. ", "r²SCAN+rVV10": 0.79, "rev-vdW-DF2": 0.73, "RPBE": 0.75}, {"member": "1", "note": "Its own record lists a doubt. It counts from a form of the surface 0.19 eV below the prepared one. The barrier counts from before a move of 4.1 Å to the path's start, whose own saddle wasn't located. ", "r²SCAN+rVV10": 0.52, "rev-vdW-DF2": 0.46, "RPBE": 0.5}], "agreement": {"margin": 0.03, "all methods but RPBE": {"on_each_member's_sign": {"agree": 2, "disagree": 0}, "on_each_pair's_order": {"agree": 1, "disagree": 0}}, "all methods": {"on_each_member's_sign": {"agree": 2, "disagree": 0}, "on_each_pair's_order": {"agree": 1, "disagree": 0}}, "rev-vdW-DF2 against r²SCAN+rVV10": {"on_each_member's_sign": {"agree": 2, "disagree": 0}, "on_each_pair's_order": {"agree": 1, "disagree": 0}, "mean_difference": -0.06, "mean_absolute_difference_as_percent_of_the_mean_size": 9.2, "mean_absolute_difference_in_changes_between_members_as_percent_of_their_mean_size": 0.0}, "RPBE against r²SCAN+rVV10": {"on_each_member's_sign": {"agree": 2, "disagree": 0}, "on_each_pair's_order": {"agree": 1, "disagree": 0}, "mean_difference": -0.03, "mean_absolute_difference_as_percent_of_the_mean_size": 4.6, "mean_absolute_difference_in_changes_between_members_as_percent_of_their_mean_size": 7.4}}}, {"quantity": "the reaction energy of the ligand's uptake, to the lowest adsorbed product found, in eV", "methods_and_checks": ["Plane-wave PAW DFT on slabs in the DFT code, with no zero-point terms. A learned potential proposed the structures, r²SCAN+rVV10 converged them, and any other method is a single point on those. This sort of step hasn't been checked against measurements. In a related check of 14 measured bonds of H, O, Cl and I atoms to metals, r²SCAN+rVV10 overbound by a mean 12% (28% in the four with a halogen), where RPBE erred by 5%. RPBE has no dispersion term, so can put a state that dispersion binds, as it does a large adsorbed molecule, far too high. The methods' agreement is therefore also counted without it."], "members": [{"member": "0", "note": "Its own record lists a doubt.", "r²SCAN+rVV10": 0.16, "rev-vdW-DF2": 0.03, "RPBE": -0.1}, {"member": "1", "note": "Its own record lists a doubt. It counts from a form of the surface 0.19 eV below the prepared one.", "r²SCAN+rVV10": -0.3, "rev-vdW-DF2": -0.42, "RPBE": -0.64}], "agreement": {"margin": 0.03, "all methods but RPBE": {"on_each_member's_sign": {"agree": 1, "disagree": 0, "too_close_to_tell": 1}, "on_each_pair's_order": {"agree": 1, "disagree": 0}}, "all methods": {"on_each_member's_sign": {"agree": 1, "disagree": 1}, "on_each_pair's_order": {"agree": 1, "disagree": 0}}, "rev-vdW-DF2 against r²SCAN+rVV10": {"on_each_member's_sign": {"agree": 1, "disagree": 0, "too_close_to_tell": 1}, "on_each_pair's_order": {"agree": 1, "disagree": 0}, "mean_difference": -0.125, "mean_absolute_difference_as_percent_of_the_mean_size": 54.3, "mean_absolute_difference_in_changes_between_members_as_percent_of_their_mean_size": 2.2}, "RPBE against r²SCAN+rVV10": {"on_each_member's_sign": {"agree": 1, "disagree": 1}, "on_each_pair's_order": {"agree": 1, "disagree": 0}, "mean_difference": -0.3, "mean_absolute_difference_as_percent_of_the_mean_size": 130.4, "mean_absolute_difference_in_changes_between_members_as_percent_of_their_mean_size": 17.4}}}, {"quantity": "the desorption energy of the lowest adsorbed product found, in eV", "methods_and_checks": ["Plane-wave PAW DFT on slabs in the DFT code, with no zero-point terms. A learned potential proposed the structures, r²SCAN+rVV10 converged them, and any other method is a single point on those. This sort of step hasn't been checked against measurements. In a related check of 14 measured bonds of H, O, Cl and I atoms to metals, r²SCAN+rVV10 overbound by a mean 12% (28% in the four with a halogen), where RPBE erred by 5%. RPBE has no dispersion term, so can put a state that dispersion binds, as it does a large adsorbed molecule, far too high. The methods' agreement is therefore also counted without it."], "members": [{"member": "0", "note": "Its own record lists a doubt.", "r²SCAN+rVV10": 6.3, "rev-vdW-DF2": 6.0, "RPBE": 5.23}, {"member": "1", "note": "Its own record lists a doubt.", "r²SCAN+rVV10": 6.16, "rev-vdW-DF2": 5.59, "RPBE": 4.7}], "agreement": {"margin": 0.03, "all methods but RPBE": {"on_each_member's_sign": {"agree": 2, "disagree": 0}, "on_each_pair's_order": {"agree": 1, "disagree": 0}}, "all methods": {"on_each_member's_sign": {"agree": 2, "disagree": 0}, "on_each_pair's_order": {"agree": 1, "disagree": 0}}, "rev-vdW-DF2 against r²SCAN+rVV10": {"on_each_member's_sign": {"agree": 2, "disagree": 0}, "on_each_pair's_order": {"agree": 1, "disagree": 0}, "mean_difference": -0.435, "mean_absolute_difference_as_percent_of_the_mean_size": 7.0, "mean_absolute_difference_in_changes_between_members_as_percent_of_their_mean_size": 192.9}, "RPBE against r²SCAN+rVV10": {"on_each_member's_sign": {"agree": 2, "disagree": 0}, "on_each_pair's_order": {"agree": 1, "disagree": 0}, "mean_difference": -1.26, "mean_absolute_difference_as_percent_of_the_mean_size": 20.3, "mean_absolute_difference_in_changes_between_members_as_percent_of_their_mean_size": 278.6}}}, {"quantity": "the reaction energy, to the product in the gas, in eV", "methods_and_checks": ["Plane-wave PAW DFT on slabs in the DFT code, with no zero-point terms. A learned potential proposed the structures, r²SCAN+rVV10 converged them, and any other method is a single point on those. This sort of step hasn't been checked against measurements. In a related check of 14 measured bonds of H, O, Cl and I atoms to metals, r²SCAN+rVV10 overbound by a mean 12% (28% in the four with a halogen), where RPBE erred by 5%. RPBE has no dispersion term, so can put a state that dispersion binds, as it does a large adsorbed molecule, far too high. The methods' agreement is therefore also counted without it."], "members": [{"member": "0", "note": "Its own record lists a doubt.", "r²SCAN+rVV10": 6.46, "rev-vdW-DF2": 6.03, "RPBE": 5.13}, {"member": "1", "note": "Its own record lists a doubt. It counts from a form of the surface 0.19 eV below the prepared one.", "r²SCAN+rVV10": 5.86, "rev-vdW-DF2": 5.17, "RPBE": 4.06}], "agreement": {"margin": 0.03, "all methods but RPBE": {"on_each_member's_sign": {"agree": 2, "disagree": 0}, "on_each_pair's_order": {"agree": 1, "disagree": 0}}, "all methods": {"on_each_member's_sign": {"agree": 2, "disagree": 0}, "on_each_pair's_order": {"agree": 1, "disagree": 0}}, "rev-vdW-DF2 against r²SCAN+rVV10": {"on_each_member's_sign": {"agree": 2, "disagree": 0}, "on_each_pair's_order": {"agree": 1, "disagree": 0}, "mean_difference": -0.56, "mean_absolute_difference_as_percent_of_the_mean_size": 9.1, "mean_absolute_difference_in_changes_between_members_as_percent_of_their_mean_size": 43.3}, "RPBE against r²SCAN+rVV10": {"on_each_member's_sign": {"agree": 2, "disagree": 0}, "on_each_pair's_order": {"agree": 1, "disagree": 0}, "mean_difference": -1.57, "mean_absolute_difference_as_percent_of_the_mean_size": 25.4, "mean_absolute_difference_in_changes_between_members_as_percent_of_their_mean_size": 78.3}}}]}